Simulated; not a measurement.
{"formula": "Pd4CuSn", "space_group": "C2/m", "property": "relaxed structure and formation energy", "method": {"name": "r²SCAN", "program": "dft", "known_error": "On alloys and other crystals with few anions or none in our tests, it missed measured formation enthalpies by 0.05 eV per atom and volumes by 1.5% on average. Its competing phases and elements may have used any of our builds. Put on one zero, their energies agreed within 0.13 meV per atom in nine of ten, but about one magnetic run in fifty ended in another state."}, "notes": ["A learned potential took the relaxation's first steps, and DFT finished it. No distortion of lower symmetry was looked for, except any that an order of spins or orbitals brings, so the crystal may be unstable against one.", "The values with spin–orbit coupling rest on a further run, with no atom moved. All the others leave it out.", "The hull is built from a list of measured and predicted phases of these elements, in the same method. Most of those were relaxed by a learned potential and then loosely by DFT, which in a few left the potential's cell as it was.", "In our tests the cohesive energies of 22 transition metals missed by 0.4 eV per atom on average, and a compound carries its elements' errors in proportion.", "The states at the Fermi level are averaged over about 0.1 eV.", "A label such as Pd1 counts that element's sites, in the structure's order.", "The formation energy is relative to fcc Pd (ferromagnetic in r²SCAN, unlike the real metal; the moments lower that metal by about 10 meV per Pd atom), fcc Cu and grey Sn.", "Our list of phases has no other structure of this formula, so none was compared.", "r²SCAN puts grey tin, the reference for Sn, about 0.1 eV per atom too far below white tin, the metal (against the real difference in Mehl et al., arXiv:2010.07168). So a metal's formation energy can be about 0.1 eV too high for each Sn atom, as our fit to measured intermetallics also finds, with a wide scatter. That changes its energy above the hull only where elemental Sn is a competing phase."], "structure": {"cell": {"a": 8.926, "b": 3.794, "c": 5.668, "beta": 108.48}, "sites": [["Pd", "4i", 0.334, 0, 0.163], ["Pd", "4i", 0.3412, 0, 0.6761], ["Cu", "2a", 0, 0, 0], ["Sn", "2c", 0, 0, 0.5]], "relaxed_in": "r²SCAN", "before_relaxation": {"source": "a calculated one from the Alexandria database", "space_group": "C2/m", "cell": {"a": 8.989, "b": 3.858, "c": 5.719, "beta": 108.18}, "sites": [["Pd", "4i", 0.334, 0, 0.1628], ["Pd", "4i", 0.3405, 0, 0.675], ["Cu", "2a", 0, 0, 0], ["Sn", "2c", 0, 0, 0.5]]}}, "values": {"formation_energy_eV_per_atom": -0.322, "energy_above_hull_meV_per_atom": 53, "cohesive_energy_eV_per_atom": 4.25, "band_gap_eV": 0.0, "states_at_fermi_level_per_eV_per_atom": 0.38, "unenhanced_sommerfeld_coefficient_mJ_per_K2_per_mol_of_atoms": 0.91, "density_g_per_cm3": 11.09, "volume_Å3_per_atom": 15.17, "magnetic_order": "none", "formation_energy_with_spin_orbit_eV_per_atom": -0.317, "band_gap_with_spin_orbit_eV": 0.0, "states_at_fermi_level_with_spin_orbit_per_eV_per_atom": 0.39, "dimensions_of_bonding": 3, "is_polar": false, "nearest_neighbours_Å": {"Pd–Cu": 2.71, "Pd–Pd": 2.74, "Pd–Sn": 2.74}, "neighbours": {"Pd1": "7 Pd at 2.74 to 2.89 Å, 3 Cu (2 at 2.74 and 1 at 2.83 Å) and 2 Sn at 2.77 Å [cuboctahedron]", "Pd2": "2 Cu at 2.71 Å, 3 Sn (2 at 2.74 and 1 at 2.89 Å) and 7 Pd at 2.75 to 2.89 Å [cuboctahedron]", "Cu": "10 Pd (4 at 2.71, 4 at 2.74 and 2 at 2.83 Å) and 2 Sn at 2.83 Å [cuboctahedron]", "Sn": "10 Pd (4 at 2.74, 4 at 2.77 and 2 at 2.89 Å) and 2 Cu at 2.83 Å [cuboctahedron]"}, "shortest_distances_of_other_pairs_Å": {"Cu–Cu": 3.79, "Sn–Sn": 3.79}, "lowest_mixture_of_other_formulas": [{"formula": "Pd3Sn", "space_group": "Pm-3m", "share_of_atoms": 0.667, "formation_energy_eV_per_atom": -0.5, "structure_is_from": "the Materials Project"}, {"formula": "PdCu", "space_group": "Pm-3m", "share_of_atoms": 0.333, "formation_energy_eV_per_atom": -0.124, "structure_is_from": "the Materials Project"}], "energy_above_that_mixture_meV_per_atom": 53}, "notes_on_the_results": {"notes": ["No lower state came from starting with parallel spins."]}, "run_times": {"relaxation_and_ground_state": ["The learned potential PET-MAD, first guess at the structure, which DFT may not use (6 atoms): 9 s on 4 vCPUs (Intel Xeon).", "r²SCAN single point, 5 runs (6 atoms): from 22 s (400 k-points, spin-polarised, light settings) to 36 s (972 k-points) on 4 vCPUs (Intel Xeon), summing to 2.4 min.", "r²SCAN relaxation, 2 runs (6 atoms): 12 s (480 k-points, 8 steps) and 12 s (972 k-points, 5 steps) on 16 vCPUs (AMD EPYC).", "r²SCAN single point with band energies (6 atoms, 576 k-points, bands at 614 k-points): 16 s on 16 vCPUs (Intel Xeon).", "r²SCAN single point with density of states (6 atoms, 240 k-points, 1,920-point k-mesh for the density of states): 6 s on 16 vCPUs (AMD EPYC).", "r²SCAN+SOC single point with density of states (6 atoms, 240 k-points, 1,920-point k-mesh for the density of states): 27 s on 16 vCPUs (AMD EPYC).", "Together these used 29 vCPU-minutes."]}}